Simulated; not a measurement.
{"formula": "W4Fe3", "space_group": "P6/mmm", "property": "plasma frequency and Fermi velocity", "method": {"name": "r²SCAN", "program": "The DFT code and BoltzTraP2 26.3.1", "known_error": "In our tests on 28 metals, its plasma frequencies missed the measured ones by 13% in the median and were mostly too high, most of all in the magnets Fe and FeSn, at 1.7 and 2.6 times the measured."}, "notes": ["BoltzTraP2 interpolated the bands from 1400 irreducible k-points. The sums over the Fermi surface are at 300 K, without spin–orbit coupling. The plasma frequency is Drude's, unscreened. All electrons are taken to have one mean free path λ, which isn't calculated. Correlations that make electrons heavier are left out.", "These are the figures of the magnetic order that is given, and can change much with that order.", "The remaining notes are on the crystal's structure and ground state.", "r²SCAN puts the magnetic metals Cr, Fe and Co too low in energy beside many of their compounds, so one that has been made can seem unstable, most of all where that element is among its competing phases.", "r²SCAN can give a metal moments that are too large, or that the real one lacks, and can choose the wrong order."], "caution": "The crystal's structure or ground state is in some doubt; see the notes after the results.", "structure": {"cell": {"a": 4.766, "c": 4.914}, "sites": [["W", "2c", "1/3", "2/3", 0], ["W", "2e", 0, 0, 0.2457], ["Fe", "3g", 0.5, 0, 0.5]], "relaxed_in": "r²SCAN", "starting_structure": "a calculated one from the Alexandria database"}, "values": {"plasma_frequency_eV": 3.21, "rms_fermi_velocity_1e5_m_per_s": 2.33, "resistivity_times_mean_free_path_1e-16_ohm_m2": 13.6, "lowest_plasma_frequency_eV": 3.19, "highest_plasma_frequency_eV": 3.22, "resistivity_times_mean_free_path_along_best_axis_1e-16_ohm_m2": 12.3, "resistivity_times_mean_free_path_along_worst_axis_1e-16_ohm_m2": 17.3}, "ground_state": {"method": "r²SCAN", "program": "dft", "energy_above_hull_meV_per_atom": 162, "magnetic_order": "antiferromagnetic"}, "notes_on_the_results": {"notes": ["The plasma frequency is 3.22 eV in the ab plane and 3.19 along c, with a root mean square of 3.21. On their own k-mesh, these sums have 1.01 states per eV and atom at the Fermi level.", "The resistivity times λ is 12.3 × 10⁻¹⁶ Ω m² in the ab plane and 17.3 along c, with a harmonic mean of 13.6.", "The remaining notes are on the crystal's structure and ground state.", "Spin–orbit coupling takes the ground state's density of states at the Fermi level from 0.93 to 0.65 per eV per atom. So large a change may come from a sharp peak, and is then unreliable."]}, "run_times": {"this_property": ["r²SCAN single point with band energies, 12 runs (14 atoms, 605 k-points, spin-polarised): from 20 s (bands at 42 k-points) to 60 s (bands at 320 k-points) on 16 vCPUs (AMD EPYC), summing to 8.7 min.", "BoltzTraP2, band interpolation and Boltzmann transport, 5 runs (14 atoms, 18 bands): from 6 s (42 irreducible k-points) to 28 s (1,400 irreducible k-points) on 4 vCPUs (AMD EPYC), summing to 57 s.", "Together these used 2.4 vCPU-hours."]}}